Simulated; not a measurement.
{"formula": "CoGaCr4S8", "space_group": "F-43m", "property": "infrared spectrum", "method": {"name": "r²SCAN, from the harmonic vibrations at Γ and the Born charges, with those charges from Berry phases, and with the electronic permittivity in PBEsol+U (U = 3.32 eV on Co and 2.8 eV on Cr)", "program": "dft", "known_error": "In our tests of r²SCAN on 200 measured infrared and Raman lines of 41 crystals, half of the frequencies were within 1.6% and nine in ten within 7%, soft ones worst, but no intensity was compared with a measurement; none of those tests was on a magnet."}, "notes": ["By symmetry, the optical modes are 3A1 + 3E, seen in Raman spectra alone; 7T2, seen in both Raman and infrared spectra; and 3T1, seen in neither.", "Only a few kinds of bond are examined in naming a mode's motion, so it may also stretch others.", "The magnetic order has less symmetry than the atoms, and the modes are averaged over its domains, so any splitting that it causes is left out.", "The lines are at their harmonic, transverse frequencies. Stability away from Γ wasn't calculated. Intensities are areas, averaged over directions and for a mole of the formula as it's written. A relative one has the largest as 100, and is null where symmetry forbids the line. Only the main shares of the kinetic energy are given.", "The remaining notes are on the crystal's structure and ground state.", "r²SCAN's large moments can open a gap in a chalcogenide or pnictide of Fe, Co or Ni that is really a metal, as FeSe is, though a real gap may also be over twice as wide.", "r²SCAN can choose the wrong magnetic order, or give one to a crystal that really has none."], "caution": "Some of these results are doubtful; see the notes after them.", "values": {"infrared_active_lines": 7, "strongest_line_cm-1": 331, "its_intensity_km_per_mol": 2184, "total_intensity_km_per_mol": 4049, "highest_polar_longitudinal_frequency_cm-1": 386, "lines": [{"frequency_cm-1": 136, "symmetry": "T2", "relative_intensity": 2, "raman_active": true, "kinetic_energy": "Ga 49%, S 27%, Cr 24%"}, {"frequency_cm-1": 141, "symmetry": "T1", "relative_intensity": null, "raman_active": false, "kinetic_energy": "Cr 62%, S 38%"}, {"frequency_cm-1": 146, "symmetry": "T2", "relative_intensity": 0, "raman_active": true, "kinetic_energy": "Co 66%, S 19%"}, {"frequency_cm-1": 203, "symmetry": "E", "relative_intensity": null, "raman_active": true, "kinetic_energy": "Cr 80%, S 20%"}, {"frequency_cm-1": 241, "symmetry": "T1", "relative_intensity": null, "raman_active": false, "kinetic_energy": "S 99%"}, {"frequency_cm-1": 249, "symmetry": "T2", "relative_intensity": 7, "raman_active": true, "kinetic_energy": "Cr 48%, S 24%, Co 19%"}, {"frequency_cm-1": 252, "symmetry": "E", "relative_intensity": null, "raman_active": true, "kinetic_energy": "S 100%"}, {"frequency_cm-1": 293, "symmetry": "A1", "relative_intensity": null, "raman_active": true, "kinetic_energy": "Cr 82%, S 18%"}, {"frequency_cm-1": 297, "symmetry": "T2", "relative_intensity": 15, "raman_active": true, "kinetic_energy": "S 88%"}, {"frequency_cm-1": 307, "symmetry": "T1", "relative_intensity": null, "raman_active": false, "kinetic_energy": "S 62%, Cr 38%"}, {"frequency_cm-1": 312, "symmetry": "E", "relative_intensity": null, "raman_active": true, "kinetic_energy": "S 80%, Cr 20%"}, {"frequency_cm-1": 331, "symmetry": "T2", "relative_intensity": 100, "raman_active": true, "kinetic_energy": "Cr 50%, S 49%"}, {"frequency_cm-1": 347, "symmetry": "T2", "relative_intensity": 33, "raman_active": true, "kinetic_energy": "S 85%", "motion": "stretches Ga–S"}, {"frequency_cm-1": 374, "symmetry": "A1", "relative_intensity": null, "raman_active": true, "kinetic_energy": "S 83%, Cr 17%"}, {"frequency_cm-1": 377, "symmetry": "T2", "relative_intensity": 28, "raman_active": true, "kinetic_energy": "S 66%, Cr 30%"}, {"frequency_cm-1": 382, "symmetry": "A1", "relative_intensity": null, "raman_active": true, "kinetic_energy": "S 99%", "motion": "stretches Ga–S"}]}, "structure": {"cell": {"a": 9.946}, "sites": [["Co", "4a", 0, 0, 0], ["Ga", "4c", 0.25, 0.25, 0.25], ["Cr", "16e", 0.6284, 0.6284, 0.6284], ["S", "16e", 0.3832, 0.3832, 0.3832], ["S", "16e", 0.8674, 0.8674, 0.8674]], "relaxed_in": "r²SCAN", "starting_structure": "a guess, made by putting other elements into another crystal's structure, and relaxing or resizing it with learned potentials"}, "ground_state": {"method": "r²SCAN", "program": "dft", "energy_above_hull_meV_per_atom": 0, "magnetic_order": "antiferromagnetic"}, "notes_on_the_results": {"notes": ["HSE06 gave no electronic permittivity. The response to a field didn't converge with the k-points of our usual mesh, and no finer one was run. So PBEsol stood in for HSE06, with a U of 3.32 eV on Co and 2.8 eV on Cr. In our tests PBEsol+U's value was 8 to 34% above HSE06's in seven magnets, and 81% in one with a narrow gap, so it doesn't compare well with another crystal's in HSE06.", "The Born charges, as means over directions and each element's atoms, are −0.52 for Co, 3.23 for Ga, 2.38 for Cr and −1.53 for S. A line's dipole needn't follow from the mean Born charges, since their principal values run from 2.01 to 3.13 for Cr and from −2.75 to 0.17 for S. A flat surface's strongest phonon polariton, at which the permittivity is −1, lies at 385 cm⁻¹, and most of its motion is that of lines of higher frequency than the one at 331 cm⁻¹.", "The remaining notes are on the crystal's structure and ground state.", "In its magnetic order, a distortion strains the crystal by up to 0.4% and shifts atoms by up to 0.06 Å, which is averaged out in the structure that is given."]}, "run_times": {"this_property": ["r²SCAN finite-difference Γ-point phonons with their ground state (28 atoms, 108 k-points, spin-polarised): 16 min on 16 vCPUs (AMD EPYC).", "r²SCAN single point with Berry-phase polarisation, 23 runs (28 atoms, 6×6×6 k-mesh, spin-polarised): 40 s to 5.1 min each on 16 vCPUs (AMD EPYC), summing to 57 min.", "HSE06 single point (28 atoms, 25 k-points, spin-polarised): 48 s on 16 vCPUs (AMD EPYC).", "HSE06 DFPT permittivity and Born charges with their ground state (28 atoms, 25 k-points, spin-polarised): 78 min on 32 vCPUs (AMD EPYC).", "PBEsol+U single point, 2 runs (28 atoms, 25 k-points, spin-polarised): 30 to 33 s each on 4 vCPUs (Intel Xeon).", "PBEsol+U single point (28 atoms, 108 k-points, spin-polarised): 12 s on 16 vCPUs (AMD EPYC).", "PBEsol+U search for the lowest filling of the orbitals (28 atoms, 4 k-points, spin-polarised, light settings): 73 s on 4 vCPUs (Intel Xeon).", "PBEsol+U single point with band energies, 2 runs (28 atoms, 108 k-points, spin-polarised): 28 s (bands at 9 k-points) and 69 s (bands at 36 k-points) on 16 vCPUs.", "PBEsol+U DFPT permittivity and Born charges with their ground state (28 atoms, 108 k-points, 144-point k-mesh for the field's response in a reduced basis, spin-polarised): 6.1 min on 32 vCPUs (AMD EPYC).", "Together these used 65 vCPU-hours."]}}